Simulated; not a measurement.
{"material": "VRh₃ on 4H-SiC(000-1)", "family": "contacts to silicon carbide", "design": {"semiconductor": "4H-SiC", "face": "(000-1)", "contact": "VRh3"}, "name": "VRh₃ on 4H-SiC(000-1)", "semiconductor": "4H-SiC", "semiconductor_face": "(000-1)", "contact": "VRh3", "contact_structure": "relaxed from COD 1523066", "contact_space_group": "Pm-3m", "spin": "none, so any magnetic order is left out", "terminating_element": null, "segregated_element": null, "method": "Periodic cells of alternating semiconductor and contact, each with two interfaces and its own orientation of the contact, which takes the strain. The learned potential PET-MAD chose each cell's endings and arrangement. Our DFT code then relaxed all but the semiconductor's middle in r²SCAN (PAW, 480 eV). A barrier joins r²SCAN's Fermi level to the bulk's HSE06 band edges through the electrostatic potential in that middle, with spin–orbit coupling in the valence edge. It is the named face's, and the interface energy is the mean of that face's and the opposite one's. The interface energy is against the bulk semiconductor and the strained contact, whose strain energy is the learned potential's, at the chemical potentials given, which are in the middle of any range that is left free, and against the pure element for any added atoms. That with no reservoir has each cell at the potentials that favour it least, of those that the two crystals allow. A relaxation has settled once its forces are under 0.12 eV/Å and the next step promises under 0.03 eV, or once they are under 0.35 eV/Å and two steps have gained under 0.03 eV.", "check_against_measurements": {"summary": "This method failed its comparison with measurements on such contacts. Against 8 published barriers of cleanly laid or reacted contacts on bare 6H-SiC, it was 0.39 eV off (root mean square), and 0.18 eV too high on average. Seven more, on oxygen-covered 3C-SiC, were 0.71 eV too low. Over all 15, the difference between two contacts was 0.51 eV off, which is worse than the 0.41 eV of predicting none, and had the right sign in only 12 of 23 pairs that differ by 0.2 eV or more. Most compounds, and interface energies, are unchecked. The calculated gaps are 0.11 to 0.14 eV under the measured ones in Hara's thesis (Kyoto University). So these values are this method's, and aren't known to be a real contact's.", "properties": {}}, "notes": ["on this polar face the barrier is rough, as the potential's slope in the semiconductor's middle is followed in a straight line to the face", "every interface is clean and at 0 K; the search lets the outer 3 to 4 Å of each crystal mix, which for a reactive metal can take up most or all of the contact, as that may be only 11 Å thick", "the search is short and can miss the lowest arrangement, and the barriers have no image lowering or band bending", "the k-mesh is shifted to leave out the zone's centre, so states at a band's very edge aren't sampled; a negative barrier means that the Fermi level lies in the band, and its size is rough", "VASP supplied the band edges' small steps from the k-mesh to the true extrema, and the spin–orbit shift", "the search could add or remove outer atoms, so the element that meets the contact needn't be the one that usually ends this face"], "caution": "Some of these results are doubtful; see the notes after them.", "electron_barrier_eV": 2.11, "hole_barrier_eV": 1.02, "hse06_band_gap_eV": 3.14, "interface_energy_J_per_m2": 0.6, "interface_energy_with_no_reservoir_J_per_m2": 1.16, "values_are": "means over the cells", "cells_without_a_result": 0, "barrier_standard_error_eV": 0.27, "barrier_standard_error_is": "from the 0.27 eV by which such a contact's cells usually scatter", "chemical_potentials_against_the_elements_eV": {"Si": -0.36, "C": -0.36, "V": -0.83, "Rh": -0.28}, "cells": [{"contact_face": "(111)", "contact_strains_percent": [-0.2, -0.2], "area_angstrom2": 24.6, "formula": "C24Rh20Si28V7", "electron_barrier_eV": 2.11, "hole_barrier_eV": 1.02, "interface_energy_J_per_m2": 0.6, "rough_electron_barrier_at_the_opposite_face_eV": 1.23, "k_mesh": [6, 6, 1], "largest_force_eV_per_angstrom": 0.094, "relaxation_settled": true, "thickest_mixed_layer_angstrom": 2.1, "contact_atoms": 27, "contact_atoms_over_3.6_angstrom_from_the_semiconductors": 12, "structure_from_the_learned_potential": {"lattice_angstrom": [[4.614, 2.664, 0.0], [-4.614, 2.664, 0.0], [-1.715, 1.113, 37.503]], "species": ["V", "Rh", "Rh", "Rh", "Si", "Rh", "Rh", "V", "Si", "Si", "Si", "C", "C", "C", "Si", "Si", "Si", "C", "C", "C", "Si", "Si", "Si", "C", "C", "C", "Si", "Si", "Si", "C", "C", "C", "Si", "Si", "Si", "C", "C", "C", "Si", "Si", "Si", "C", "C", "C", "Si", "Si", "Si", "C", "C", "C", "Si", "Si", "Si", "C", "C", "C", "Si", "Si", "Rh", "Rh", "Rh", "V", "Si", "Rh", "Rh", "Rh", "V", "V", "Rh", "Rh", "Rh", "V", "Rh", "Rh", "Rh", "V", "Rh", "Rh", "Rh"], "cartesian_positions_angstrom": [[1.76, 1.31, -14.917], [-0.461, 2.585, -14.931], [1.817, 3.994, -14.777], [4.048, 2.591, -14.618], [-3.731, 2.325, -12.746], [0.933, 2.467, -12.696], [-1.575, 3.44, -12.703], [-1.368, 0.86, -12.387], [1.481, 2.613, -10.42], [-1.541, 2.749, -10.42], [0.047, 5.304, -10.374], [3.067, 3.56, -9.889], [0.002, 3.555, -9.714], [-3.08, 3.548, -9.698], [3.077, 3.557, -7.918], [0.001, 3.554, -7.851], [-3.076, 3.553, -7.843], [1.549, 4.433, -7.252], [-0.012, 1.773, -7.253], [3.076, 1.793, -7.255], [-0.007, 1.775, -5.353], [1.544, 4.438, -5.353], [-1.537, 4.45, -5.354], [1.538, 0.89, -4.728], [-1.538, 0.89, -4.715], [-0.0, 3.554, -4.727], [1.538, 0.888, -2.832], [-1.538, 0.888, -2.832], [0.0, 3.552, -2.832], [-1.538, 2.664, -2.209], [0.0, 0.0, -2.209], [1.538, 2.664, -2.209], [-1.538, 2.664, -0.315], [0.0, 0.0, -0.315], [1.538, 2.664, -0.315], [1.538, 0.888, 0.315], [-1.538, 0.888, 0.315], [0.0, 3.552, 0.315], [1.538, 0.888, 2.203], [-1.538, 0.888, 2.203], [0.0, 3.552, 2.203], [0.0, 1.776, 2.826], [1.538, 4.44, 2.826], [-1.538, 4.44, 2.826], [0.003, 1.772, 4.726], [1.538, 4.441, 4.729], [-1.542, 4.436, 4.726], [1.538, 0.885, 5.378], [-1.534, 0.887, 5.344], [-0.005, 3.55, 5.341], [0.028, 3.526, 7.232], [3.047, 3.525, 7.236], [1.536, 0.917, 7.299], [1.536, 2.679, 7.859], [-1.52, 2.651, 7.855], [-0.019, 5.31, 7.856], [-1.523, 2.359, 9.704], [-0.001, 5.01, 9.704], [1.546, 3.227, 10.012], [-0.484, 1.135, 11.457], [-1.014, 3.796, 11.508], [-3.047, 2.234, 11.907], [1.528, 2.242, 12.071], [0.863, 3.686, 13.859], [-1.452, 2.38, 13.866], [0.824, 1.008, 13.986], [3.254, 2.399, 14.026], [0.065, 2.307, 16.193], [2.403, 3.657, 16.076], [0.084, 4.953, 16.143], [-2.218, 3.652, 16.125], [-2.984, 2.345, 18.306], [-0.697, 3.666, 18.342], [1.614, 2.352, 18.294], [-0.689, 1.007, 18.283], [3.178, 2.306, 20.538], [0.853, 0.962, 20.439], [-1.466, 2.262, 20.495], [0.852, 3.63, 20.54]]}, "structure_relaxed_in_r2scan": {"lattice_angstrom": [[4.614, 2.664, 0.0], [-4.614, 2.664, 0.0], [-1.644, 1.125, 37.476]], "species": ["V", "Rh", "Rh", "Rh", "Si", "Rh", "Rh", "V", "Si", "Si", "Si", "C", "C", "C", "Si", "Si", "Si", "C", "C", "C", "Si", "Si", "Si", "C", "C", "C", "Si", "Si", "Si", "C", "C", "C", "Si", "Si", "Si", "C", "C", "C", "Si", "Si", "Si", "C", "C", "C", "Si", "Si", "Si", "C", "C", "C", "Si", "Si", "Si", "C", "C", "C", "Si", "Si", "Rh", "Rh", "Rh", "V", "Si", "Rh", "Rh", "Rh", "V", "V", "Rh", "Rh", "Rh", "V", "Rh", "Rh", "Rh", "V", "Rh", "Rh", "Rh"], "cartesian_positions_angstrom": [[1.666, 1.318, -14.885], [-0.544, 2.568, -14.911], [1.748, 3.932, -14.772], [3.986, 2.576, -14.634], [-3.774, 2.313, -12.76], [0.837, 2.474, -12.68], [-1.644, 3.473, -12.722], [-1.394, 0.865, -12.31], [1.503, 2.607, -10.425], [-1.49, 2.762, -10.434], [0.085, 5.308, -10.359], [3.098, 3.562, -9.901], [0.04, 3.566, -9.707], [-3.041, 3.545, -9.7], [3.093, 3.558, -7.916], [0.022, 3.556, -7.849], [-3.055, 3.552, -7.847], [1.568, 4.436, -7.249], [0.006, 1.773, -7.254], [3.094, 1.793, -7.255], [0.001, 1.774, -5.353], [1.554, 4.437, -5.351], [-1.529, 4.451, -5.354], [1.545, 0.89, -4.731], [-1.53, 0.89, -4.718], [0.006, 3.554, -4.73], [1.538, 0.888, -2.832], [-1.538, 0.888, -2.832], [0.0, 3.552, -2.832], [-1.538, 2.664, -2.209], [0.0, 0.0, -2.209], [1.538, 2.664, -2.209], [-1.538, 2.664, -0.315], [0.0, 0.0, -0.315], [1.538, 2.664, -0.315], [1.538, 0.888, 0.315], [-1.538, 0.888, 0.315], [0.0, 3.552, 0.315], [1.538, 0.888, 2.203], [-1.538, 0.888, 2.203], [0.0, 3.552, 2.203], [0.0, 1.776, 2.826], [1.538, 4.44, 2.826], [-1.538, 4.44, 2.826], [0.006, 1.772, 4.724], [1.541, 4.438, 4.727], [-1.541, 4.436, 4.724], [1.54, 0.882, 5.376], [-1.528, 0.886, 5.341], [-0.004, 3.55, 5.338], [0.032, 3.526, 7.224], [3.055, 3.525, 7.23], [1.54, 0.905, 7.295], [1.542, 2.678, 7.842], [-1.513, 2.646, 7.859], [-0.016, 5.303, 7.865], [-1.482, 2.375, 9.692], [-0.016, 5.013, 9.703], [1.571, 3.232, 9.982], [-0.517, 1.112, 11.455], [-0.978, 3.768, 11.511], [-3.045, 2.263, 11.913], [1.53, 2.256, 12.038], [0.841, 3.701, 13.852], [-1.458, 2.374, 13.862], [0.823, 1.029, 13.958], [3.233, 2.381, 14.028], [0.039, 2.313, 16.206], [2.377, 3.659, 16.078], [0.057, 4.962, 16.104], [-2.246, 3.651, 16.117], [-2.987, 2.358, 18.311], [-0.698, 3.667, 18.323], [1.597, 2.344, 18.287], [-0.706, 1.003, 18.276], [3.156, 2.299, 20.547], [0.834, 0.965, 20.445], [-1.476, 2.28, 20.481], [0.848, 3.641, 20.521]]}}], "notes_on_the_results": {"notes": ["in its cell the two crystals have mixed, so the interface isn't abrupt: the barrier there is that of the mixed layer found, and not of the contact's own crystal and face, and the interface energy includes the heat of that reaction, as far as this thin cell and short search let it go", "the search could add or remove atoms at the chemical potentials given, as if from a reservoir, and the interface energy includes what that gained; had the two crystals been their only source, with pure elements left over, the same cells would give 1.16 J/m², or less if those elements reacted in turn"]}, "run_times": ["structure search with the learned potential PET-MAD, 2 runs (79 to 127 atoms): 348 to 1,180 s each on 16 vCPUs (AMD EPYC).", "r²SCAN relaxation in our DFT code (79 atoms): 76 s on 16 vCPUs (AMD EPYC).", "r²SCAN single point in our DFT code (79 atoms): 302 s on 16 vCPUs (AMD EPYC)."]}